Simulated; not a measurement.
{"formula": "AgCd2GaSe4", "space_group": "I-42m", "property": "Seebeck coefficient against doping and temperature", "of": {"carriers": "electrons"}, "method": {"name": "Boltzmann equation at a constant relaxation time, on HSE06's bands with spin–orbit coupling, as our own script fitted them to its levels and r²SCAN's", "program": "The DFT code and BoltzTraP2 26.3.1", "known_error": "In our tests on 16 doped crystals with gaps under 1 eV in r²SCAN, it missed 66 measured coefficients by 20 μV/K in the median, and nine in ten by under 70."}, "notes": ["BoltzTraP2 interpolated the bands from 142 k-points that symmetry leaves distinct, and misses further points near the edges by about 1 meV.", "Each mass is that of one parabolic band with as many electrons and the same conductivity or Seebeck coefficient.", "The values without an axis are for grains of all orientations side by side.", "While one sign of carrier conducts, the coefficient depends on how the relaxation time changes with energy, and not on its length. The second set of values has scattering in proportion to the density of states, which in doped crystals missed measurements by more, nearly always falling short, and sometimes had the wrong sign.", "The highest power factor is sought among the dopings of 10¹⁷ to 10²¹ per cm³ that give the coefficient the carriers' own sign, and leave the Fermi level within 0.5 eV of the gap.", "Doping only moves the Fermi level in the static crystal's bands, which is crude at 10²¹ per cm³. Phonon drag and polarons are left out, and whether the crystal can be so doped or so heated isn't calculated.", "The remaining notes are on the crystal's structure and ground state.", "r²SCAN+rVV10 puts Cu's and Ag's filled d levels too high, so such a compound's gap is typically 0.6 to 1.1 eV too narrow, and can close."], "caution": "Some of these results are doubtful; see the notes after them.", "values": {"net_doping_per_cm3": [1e+18, 1e+19, 1e+20, 1e+21], "seebeck_coefficient_microvolt_per_K": {"300 K": [-225, -77, -21, null], "600 K": [-314, -138, -43, null], "900 K": [-370, -185, -64, null]}, "seebeck_coefficient_with_scattering_by_density_of_states_microvolt_per_K": {"300 K": [-176, -45, -5, null], "600 K": [-258, -90, -10, null], "900 K": [-309, -128, -18, null]}, "seebeck_coefficient_by_axis_microvolt_per_K": {"a": {"300 K": [-225, -77, -21, null], "600 K": [-314, -138, -43, null], "900 K": [-370, -185, -64, null]}, "c": {"300 K": [-224, -76, -21, null], "600 K": [-313, -138, -43, null], "900 K": [-369, -184, -63, null]}}, "conductivity_over_relaxation_time_1e18_per_ohm_m_s": {"300 K": [0.22, 2.0, 14, null], "600 K": [0.21, 1.9, 14, null], "900 K": [0.19, 1.8, 13, null]}, "conductivity_over_relaxation_time_by_axis_1e18_per_ohm_m_s": {"a": {"300 K": [0.22, 2.0, 14, null], "600 K": [0.21, 1.9, 14, null], "900 K": [0.19, 1.8, 13, null]}, "c": {"300 K": [0.23, 2.1, 14, null], "600 K": [0.21, 2.0, 14, null], "900 K": [0.2, 1.9, 13, null]}}, "undoped_seebeck_coefficient_microvolt_per_K": {"900 K": -598}, "undoped_seebeck_coefficient_with_scattering_by_density_of_states_microvolt_per_K": {"900 K": -768}, "undoped_seebeck_coefficient_by_axis_microvolt_per_K": {"a": {"900 K": -605}, "c": {"900 K": -585}}, "undoped_conductivity_over_relaxation_time_1e18_per_ohm_m_s": {"900 K": 0.00095}, "undoped_conductivity_over_relaxation_time_by_axis_1e18_per_ohm_m_s": {"a": {"900 K": 0.00094}, "c": {"900 K": 0.00098}}, "undoped_carriers_of_each_sign_per_cm3": {"900 K": 4300000000000000.0}, "fermi_level_above_the_conduction_band_bottom_eV": {"300 K": [0.01, 0.13, 0.5, null], "600 K": [-0.05, 0.11, 0.49, null], "900 K": [-0.14, 0.08, 0.48, null]}, "conductivity_mass_in_electron_masses": {"300 K": [0.13, 0.14, 0.2, null], "600 K": [0.14, 0.15, 0.21, null], "900 K": [0.15, 0.15, 0.21, null]}, "seebeck_mass_in_electron_masses": {"300 K": [0.12, 0.12, 0.15, null], "600 K": [0.12, 0.13, 0.15, null], "900 K": [0.13, 0.13, 0.16, null]}, "highest_power_factor_over_relaxation_time_1e10_W_per_m_K2_s": {"300 K": 1.4, "600 K": 3.7, "900 K": 6.6}, "doping_at_that_power_factor_per_cm3": {"300 K": 3e+18, "600 K": 1e+19, "900 K": 2e+19}, "seebeck_coefficient_at_that_power_factor_microvolt_per_K": {"300 K": -136, "600 K": -138, "900 K": -136}, "gap_of_these_bands_eV": 1.39}, "structure": {"cell": {"a": 6.053, "c": 11.533}, "sites": [["Ag", "2a", 0, 0, 0], ["Cd", "4d", 0, 0.5, 0.25], ["Ga", "2b", 0, 0, 0.5], ["Se", "8i", 0.2334, 0.2334, 0.383]], "relaxed_in": "r²SCAN+rVV10", "starting_structure": "a calculated one from the Alexandria database"}, "ground_state": {"method": "r²SCAN+rVV10", "program": "dft", "energy_above_hull_meV_per_atom": 2, "magnetic_order": "none"}, "notes_on_the_results": {"notes": ["The bands are r²SCAN's, corrected by a fit to HSE06's own levels at 35 k-points. Near the edges the fit misses a point that is left out of it by about 3 meV, on average.", "The bands have a gap of 1.39 eV, against a gap of 0.86 eV in r²SCAN with spin–orbit coupling.", "Within 0.3 eV of their bottom, the conduction bands have minima at Γ (one valley).", "The undoped values hang on the gap, and the coefficient above all on the assumption that electrons and holes have the same relaxation time. At 900 K they hold only for a perfect crystal, since a real one's defects can outnumber so few carriers. At 900 K the coefficient can be tens of μV/K off, since the sums count no state over 18 kT from the Fermi level. At 300 and 600 K the gap is too wide for the sums to give them.", "A null Seebeck coefficient at one doping is where the Fermi level would lie over 0.5 eV beyond the gap, which wasn't calculated."]}, "run_times": {"this_property": ["r²SCAN single point, 2 runs (8 atoms): 9 s (75 k-points) and 14 s (200 k-points) on 4 vCPUs (AMD EPYC).", "r²SCAN single point with band energies, 2 runs (8 atoms, 5×5×5 k-mesh): 10 s (bands at 3 k-points) and 25 s (bands at 70 k-points) on 4 vCPUs (AMD EPYC).", "r²SCAN+SOC single point with band energies, 5 runs (8 atoms, 5×5×5 k-mesh): from 15 s (bands at 5 k-points) to 37 s (bands at 68 k-points) on 16 vCPUs (AMD EPYC), summing to 2.1 min.", "r²SCAN+SOC single point with band energies (8 atoms, 5×5×5 k-mesh, bands at 2 k-points): 32 s on 4 vCPUs (AMD EPYC).", "Gaussian-process model of a hybrid's correction to the bands, 3 runs: 1 to 2 s each on 4 vCPUs (AMD EPYC), summing to 4 s.", "HSE06+SOC single point with band energies, 2 runs (8 atoms, 16 k-points, light settings): 3.7 min (bands at 18 k-points) and 3.8 min (bands at 12 k-points) on 16 vCPUs (AMD EPYC).", "BoltzTraP2, band interpolation and Boltzmann transport (8 atoms, 10 bands, 142 irreducible k-points): 9 s on 4 vCPUs (AMD EPYC).", "BoltzTraP2, band interpolation and search for valleys (8 atoms, 10 bands, 142 irreducible k-points): 8 s on 4 vCPUs (AMD EPYC).", "Together these used 2.7 vCPU-hours."]}}